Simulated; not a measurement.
{"formula": "K3TiBr7", "space_group": "Cm", "property": "refractive index and optical absorption", "method": {"name": "r²SCAN+rVV10 by independent particles, moved to HSE06's gap, without excitons, local fields, phonons or spin–orbit coupling", "program": "dft", "known_error": "In our tests on 54 crystals with direct gaps over 1.2 eV, it missed the refractive index measured below the gap by 3% on average, while Abbe numbers were about a quarter too high, and absorption near the edge was often only half the measured."}, "notes": ["The onsets share the error of HSE06's gap. We have no test on such crystals, and in our tests on other compounds of early transition metals HSE06 was usually wider than the measured gap, mostly an edge of absorption, by 0.4 to 1.0 eV.", "Coordinates of k are in the reciprocal axes of the conventional cell.", "The remaining notes are on the crystal's structure and ground state.", "The gap of a halide in r²SCAN+rVV10 is typically 25 to 35% too narrow, by our tests."], "caution": "The crystal's structure or ground state is in some doubt; see the notes after the results.", "structure": {"cell": {"a": 9.113, "b": 10.915, "c": 7.376, "beta": 102.07}, "sites": [["K", "2a", 0, 0, 0], ["K", "4b", -0.0068, 0.2767, 0.5227], ["Ti", "2a", 0.4928, 0, 0.0246], ["Br", "2a", 0.3337, 0, 0.2715], ["Br", "2a", 0.6481, 0, 0.7774], ["Br", "2a", 0.9844, 0, 0.5408], ["Br", "4b", 0.1617, 0.3371, 0.1943], ["Br", "4b", 0.3233, 0.1634, 0.8537]], "relaxed_in": "r²SCAN+rVV10", "starting_structure": "a calculated one from the Alexandria database"}, "values": {"refractive_index_at_long_wavelengths": 1.98, "electronic_permittivity": 3.9, "refractive_index_at_589_nm": 2.48, "refractive_index_at_589_nm_by_polarisation": {"at 30° from c": 2.08, "along b": 2.16, "at 42° from a": 3.21}, "birefringence_at_long_wavelengths": 0.134, "birefringence_at_589_nm": 1.131, "abbe_number": null, "onset_of_direct_absorption_at_1_per_μm_eV": 2.04, "onset_above_band_gap_eV": 0.03, "onset_of_direct_absorption_at_10_per_μm_eV": 2.21, "direct_absorption_at_589_nm_per_μm": 3.7, "efficiency_of_an_ideal_solar_cell_0.5_μm_thick_by_direct_absorption_percent": 21.4}, "ground_state": {"method": "r²SCAN+rVV10", "program": "dft", "energy_above_hull_meV_per_atom": 79, "magnetic_order": "none"}, "notes_on_the_results": {"notes": ["Every transition is moved up by 0.84 eV, which makes the least direct gap 2.03 eV, as in HSE06. That is also its band gap, to within 0.02 eV.", "The transition across r²SCAN+rVV10's least direct gap, at the zone-boundary point k = (0, 1, 0), is weak: its Kane energy 2|p|²/m is 0.14 eV, as a mean over polarisations. No transition at that point up to 3.0 eV higher has a mean Kane energy of 1 eV.", "Some polarisation reaches 1 per μm at 2.03 eV, and at 2.54 eV all of them do, a spread of 0.51 eV. The first polarisation lies at 37° from a and the last at 27° from c, 88° apart.", "Up to 9 eV, the mean ε₂, smoothed by 0.1 eV, has 5 peaks, of which the lowest in energy and the most prominent are 2.5 at 2.3 eV, 3.5 at 3.8 eV, 2.5 at 5.1 eV and 3.5 at 6.5 eV.", "Light of 589 nm lies above the direct gap, so the index there is the real part of a complex one, which we haven't tested and which can change fast with the wavelength. The mean index doesn't rise from 656 nm to 486, where it is 2.22 and 2.04, so it has no Abbe number.", "The mean indices, the absorption, its onsets and the efficiency are from n and k averaged over the three principal polarisations, whose permittivities are the eigenvalues of the complex tensor. The electronic permittivity is the mean of those eigenvalues in the static limit, and so needn't be the mean index squared. At 589 nm the three polarisations have indices of 2.08, 2.16 and 3.21, and coefficients 4πk/λ of 0.07, 0.20 and 11 per μm. The onsets that are given for single polarisations are for linear ones, which needn't be these. Where the polarisations differ much, a real film or powder can be far from their mean, depending on its grains' size and orientation.", "Sunlight (AM1.5G) offers 14.4 mA/cm² above the band gap of 2.01 eV, of which a film 500 nm thick on a mirror, with no reflection at its front, absorbs 13.6. With only the radiative loss of a perfect absorber with that gap, a film's efficiency would be 21.4%.", "The remaining notes are on the crystal's structure and ground state.", "The crystal's relaxation moved far from the starting structure."]}, "run_times": {"this_property": ["HSE06 single point with band energies (11 atoms, 45 k-points, bands at 7 k-points): 31 s on 16 vCPUs (Intel Xeon).", "r²SCAN+rVV10 single point with independent-particle optics (11 atoms, 45 k-points, 112 bands, k·p interpolation between the k-points): 2.3 min on 4 vCPUs (Intel Xeon).", "r²SCAN+rVV10 single point with independent-particle optics (11 atoms, 45 k-points, 1 k-point for the optics, 24 empty bands): 80 s on 4 vCPUs (Intel Xeon).", "Together these used 23 vCPU-minutes."]}}